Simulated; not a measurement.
{"case": "Ga in place of Si at the interface of TiSi(101) on Si(001)", "method": "The results below are calculated by density functional theory, and not measured. Each follows the name of its functional. The learned potential PET-MAD relaxed 251 starting structures. From its lowest and displacements of the best, r²SCAN in our DFT code (PAW, 500 eV, Gaussian smearing of 0.1 eV) relaxed 23 to 0.02 eV/Å on a shifted 3×3 k-mesh, and gave the listed sites' values on 6×6. The slab has a dipole correction. Its two ends are held, at the distance that PET-MAD's relaxation or else the clean cell gave, unless r²SCAN's stress across it was over 0.3 GPa and so reset that. HSE06, also in our DFT code, ran on the whole cell at r²SCAN's structures. Its value is its difference from r²SCAN on 4×4, added to r²SCAN's. Taking that on 3×3 instead moves the energies and shifts that are given by up to 0.02 eV. For 4 of HSE06's sites our DFT code warned that a state with a gap or unpaired electrons might lie lower, which wasn't pursued. Band edges are the bulk crystal's in the same functional, placed in the cell by the potential at its atoms. For the lower density, only each region's lowest site, and any undistorted rival of a distorted one, were relaxed again by r²SCAN in a wider cell, with spin where they had it and values on 3×3. The meshes leave a change of under about 0.03 eV between the densities unresolved. A site has spin only where a moment is given. Nothing has spin–orbit coupling.", "check_against_measurements": "This method failed its check against measurements: r²SCAN missed 14 segregation and partition energies at silicides and germanides by 0.46 eV (root mean square), against 0.28 eV for guessing zero, though nearly all of those rest on one study each and about half weren't at equilibrium. Its shifts at the lowest site missed 22 measured changes in the effective barrier, mostly at unknown densities of dopant, by 0.26 eV, against 0.29 eV for guessing no change, and had the right sign for only 11 of the 15 that were 0.1 eV or more. No measurement tested the segregation energy from the semiconductor's interior, which site is lowest, the barriers themselves, or any value in HSE06 or at the lower density.", "numerical_checks": "In 24 cases at contacts, r²SCAN single points in VASP came within 0.08 eV of our DFT code's for one segregation energy each and any shift, and a finer k-mesh moved those by up to 0.04 eV. A longer search found no lower site for that energy but for a form of Se in Si that only a dense sheet can take. A slab thinner by a fifth moved four dopants' energies at one contact by up to 0.07 eV from the semiconductor's interior and 0.13 eV from the metal's.", "limits": "This is one ordered interface at 0 K, with one dopant atom in each cell. It has no steps, dislocations, vacancies, clusters or second phases, which can dominate a real sample, and nothing tests whether so much of the dopant would dissolve.", "interface": "Calculated figures here are r²SCAN's, unless another method is named. TiSi (FeB type, space group Pnma, with a = 6.51, b = 3.63 and c = 4.99 Å before straining) is laid with its (101) face on Si(001), and its [0 1 0] direction along the semiconductor's [1 −1 0]. The semiconductor has r²SCAN's own lattice, and the contact is strained to fit it, by +6.0% along that direction and −6.1% across it. This orientation was picked because it fits a small cell, and needn't be the one in which a real film grows. The Si ends in a plane of 4 Si, with 2 bonds between those atoms. The next plane has 4 Si and 2 Ti, and the one over it 4 Si and 2 Ti. The bonds from the semiconductor to the contact, up to 1.2 times the sum of the covalent radii, are 8 Si–Ti of 2.70 to 2.83 Å and 2 Si–Si of 2.55 Å. The slab has 30 Å of the semiconductor under 13 Å of the contact. The contact's far face is held on the strained crystal's sites, and is bare. Hydrogen closes every bond of the semiconductor's far face. The learned potential PET-MAD searched over where each crystal ends and how the two lie, with single atoms of Ti and Si added or removed, and r²SCAN relaxed 10 of its lowest structures. The lowest of those was taken. Short anneals with that potential then found no lower arrangement of the same atoms. The search may have missed a lower structure, and kept only abrupt ones, so any mixing or further reaction of the two crystals is left out. The structure wasn't compared with a measured one.", "definitions": "The segregation energy is that of the cell with Ga on the lowest site found at the interface, less that with it on the lowest found in one side's interior, both in place of Si. It is negative where the dopant prefers the interface, which reaches from about 3.6 Å under the boundary to 4.0 Å over it. The boundary is the height at which Si, below, meets TiSi. The energies in sites count from that lowest site at the interface. Every cell is neutral and has one dopant, so in an interior too the dopants form a sheet. Its carriers can pass to the other side, 1 to 2 nm away, so that reference isn't a bulk crystal's at a set Fermi level. The shift is the doped cell's barrier for electrons less the clean cell's, from the electrostatic potential at the deep atoms of each side, so that it includes any band bending in the first 1 to 2 nm. The barrier for holes changes by as much the other way. A barrier lies between the Fermi level and a band edge of bulk Si, and is negative where the Fermi level is in that band. Ga was also tried in place of Ti or as an interstitial, with DFT only where the potential put that near the lowest. Sites that replace different atoms are compared at the chemical potentials that the crystals Si and TiSi set.", "warnings": ["Some of these results are doubtful; see the notes after them."], "dopant_density_in_1e14_per_cm2": 1.69, "segregation_energy_eV": {"from the interior of Si": {"r2SCAN": -0.92, "HSE06": -1.11}, "from the interior of TiSi": {"r2SCAN": -0.69, "HSE06": -0.7}}, "electron_barrier_shift_eV": {"r2SCAN": -0.03, "HSE06": -0.04}, "lowest_site_at_the_interface": {"relaxed_in": "r2SCAN", "place": "the first atomic layer of Si", "sort": "in place of Si", "height_over_the_boundary_A": -0.9, "neighbours": "3 Si at 2.38 to 2.58 Å and 2 Ti at 2.62 Å", "replaces_atom": 82, "moved_off_that_site_A": 0.8}, "partition_energy_eV": {"inside TiSi less inside Si": {"r2SCAN": -0.23, "HSE06": -0.41}}, "barriers_eV": {"r2SCAN": {"clean": {"for electrons": 0.44, "for holes": 0.34}, "doped": {"for electrons": 0.41, "for holes": 0.37}}, "HSE06": {"clean": {"for electrons": 0.6, "for holes": 0.56}, "doped": {"for electrons": 0.56, "for holes": 0.6}}}, "at_a_lower_density_in_r2SCAN": {"dopant_density_in_1e14_per_cm2": 0.84, "segregation_energy_eV": {"from the interior of Si": -0.88, "from the interior of TiSi": -0.69}, "electron_barrier_shift_eV": -0.02, "neighbours_at_the_interface": "3 Si at 2.39 to 2.60 Å and 2 Ti at 2.61 Å"}, "sites": [{"relaxed_in": "r2SCAN", "place": "the interior of Si", "sort": "in place of Si", "height_over_the_boundary_A": -15.6, "neighbours": "4 Si at 2.38 Å", "replaces_atom": 44, "counts_as_the_interface": false, "energy_eV": {"r2SCAN": 0.92, "HSE06": 1.11}, "raises_the_upper_ends_levels_against_the_lowers_by_eV": {"r2SCAN": -0.35}}, {"relaxed_in": "r2SCAN", "place": "the seventh atomic layer of Si", "sort": "in place of Si", "height_over_the_boundary_A": -8.8, "neighbours": "4 Si at 2.38 Å", "replaces_atom": 49, "counts_as_the_interface": false, "energy_eV": {"r2SCAN": 0.86}, "raises_the_upper_ends_levels_against_the_lowers_by_eV": {"r2SCAN": -0.32}}, {"relaxed_in": "r2SCAN", "place": "the third atomic layer of Si", "sort": "in place of Si", "height_over_the_boundary_A": -3.3, "neighbours": "4 Si at 2.37 to 2.39 Å", "replaces_atom": 80, "counts_as_the_interface": true, "energy_eV": {"r2SCAN": 0.54, "HSE06": 0.58}, "electron_barrier_shift_eV": {"r2SCAN": 0.34, "HSE06": 0.49}}, {"relaxed_in": "r2SCAN", "place": "the first atomic layer of Si", "sort": "in place of Si", "height_over_the_boundary_A": -0.9, "neighbours": "3 Si at 2.38 to 2.58 Å and 2 Ti at 2.62 Å", "replaces_atom": 82, "moved_off_that_site_A": 0.8, "counts_as_the_interface": true, "energy_eV": {"r2SCAN": 0.0, "HSE06": 0.0}, "electron_barrier_shift_eV": {"r2SCAN": -0.03, "HSE06": -0.04}}, {"relaxed_in": "r2SCAN", "place": "the first atomic layer of Si", "sort": "in place of Si", "height_over_the_boundary_A": -0.9, "neighbours": "4 Si at 2.46 to 2.70 Å and 2 Ti at 2.75 Å", "replaces_atom": 82, "counts_as_the_interface": true, "energy_eV": {"r2SCAN": 0.06}, "electron_barrier_shift_eV": {"r2SCAN": 0.09}}, {"relaxed_in": "r2SCAN", "place": "the first atomic layer of Si", "sort": "in place of Si", "height_over_the_boundary_A": -0.7, "neighbours": "6 Si at 2.43 to 2.79 Å and 1 Ti at 2.95 Å", "replaces_atom": 88, "counts_as_the_interface": true, "energy_eV": {"r2SCAN": 0.31}, "electron_barrier_shift_eV": {"r2SCAN": 0.08}}, {"relaxed_in": "r2SCAN", "place": "the first atomic layer of TiSi", "sort": "in place of Si", "height_over_the_boundary_A": 0.4, "neighbours": "3 Si at 2.54 to 2.57 Å and 4 Ti at 2.70 to 2.98 Å", "replaces_atom": 106, "counts_as_the_interface": true, "energy_eV": {"r2SCAN": 0.06, "HSE06": -0.02}, "electron_barrier_shift_eV": {"r2SCAN": 0.05, "HSE06": 0.05}}, {"relaxed_in": "r2SCAN", "place": "the interior of TiSi", "sort": "in place of Si", "height_over_the_boundary_A": 8.5, "neighbours": "2 Si at 2.49 Å and 7 Ti at 2.59 to 2.81 Å", "replaces_atom": 132, "counts_as_the_interface": false, "energy_eV": {"r2SCAN": 0.69, "HSE06": 0.7}}, {"relaxed_in": "r2SCAN", "place": "the interior of TiSi", "sort": "in place of Si", "height_over_the_boundary_A": 8.9, "neighbours": "2 Si at 2.48 Å and 7 Ti at 2.53 to 2.72 Å", "replaces_atom": 133, "counts_as_the_interface": false, "energy_eV": {"r2SCAN": 0.73}}], "change_in_an_electrons_potential_energy": {"about": "In r²SCAN, with the dopant on that lowest site: the median over the other atoms in slices of 4 Å, against the deep atoms of Si.", "height_over_the_boundary_A": [-30, -27, -22, -18, -14, -10, -6, -2, 2, 6, 10, 13], "eV": [0.0, 0.0, 0.0, 0.0, 0.0, 0.0, -0.01, 0.01, 0.03, 0.03, 0.03, 0.03]}, "structures": {"about": "Cartesian positions in Å, both relaxed in r²SCAN. The doped one has the lowest site at the interface, and began from PET-MAD's relaxed structure. Atoms count from 1.", "cell": [[7.6993, 0.0, 0.0], [0.0, 7.6993, 0.0], [0.0, 0.0, 58.937]], "boundary_z": 38.38, "held_atoms": [1, 2, 9, 10, 17, 18, 25, 26, 33, 34, 35, 36, 37, 38, 39, 40, 143, 144, 146, 147, 148, 149, 154, 155, 157, 158, 159, 160], "clean": ["Si 3.558 3.859 7.873", "Si 3.905 5.785 9.158", "Si 5.826 1.935 10.518", "Si 5.789 3.859 11.877", "Si 0.015 0.010 13.238", "Si 0.017 1.935 14.599", "Si 1.942 5.784 15.960", "Si 1.942 0.009 17.321", "Si 3.558 0.010 7.871", "Si 3.905 1.934 9.159", "Si 5.826 5.784 10.518", "Si 5.789 0.010 11.878", "Si 0.015 3.859 13.238", "Si 0.017 5.784 14.599", "Si 1.942 1.934 15.960", "Si 1.942 3.859 17.322", "Si 7.407 3.860 7.876", "Si 0.057 5.785 9.161", "Si 1.977 1.935 10.519", "Si 1.940 3.860 11.879", "Si 3.865 0.010 13.239", "Si 3.867 1.935 14.600", "Si 5.792 5.784 15.960", "Si 5.792 0.009 17.321", "Si 7.407 0.011 7.877", "Si 0.057 1.935 9.160", "Si 1.977 5.784 10.519", "Si 1.940 0.010 11.879", "Si 3.865 3.859 13.239", "Si 3.867 5.784 14.600", "Si 5.792 1.934 15.960", "Si 5.792 3.859 17.322", "H 2.086 3.859 7.664", "H 4.129 3.859 6.501", "H 2.086 0.010 7.659", "H 4.132 0.010 6.502", "H 0.270 3.860 6.501", "H 5.933 3.861 7.679", "H 5.932 0.012 7.684", "H 0.266 0.010 6.500", "Si 3.867 3.859 18.683", "Si 3.867 5.784 20.044", "Si 5.792 1.933 21.404", "Si 5.792 3.858 22.764", "Si 0.018 0.009 24.129", "Si 0.018 1.936 25.489", "Si 1.943 5.779 26.847", "Si 1.943 0.006 28.202", "Si 3.868 3.860 29.581", "Si 3.867 0.009 18.682", "Si 3.867 1.933 20.043", "Si 5.792 5.784 21.405", "Si 5.792 0.009 22.767", "Si 0.018 3.857 24.124", "Si 0.018 5.780 25.487", "Si 1.943 1.936 26.850", "Si 1.943 3.859 28.217", "Si 3.868 0.005 29.560", "Si 0.018 3.859 18.683", "Si 0.018 5.784 20.044", "Si 1.942 1.933 21.404", "Si 1.942 3.858 22.764", "Si 3.867 0.009 24.129", "Si 3.867 1.936 25.489", "Si 5.792 5.779 26.847", "Si 5.792 0.006 28.202", "Si 0.018 3.860 29.581", "Si 0.018 0.009 18.682", "Si 0.018 1.933 20.043", "Si 1.942 5.784 21.405", "Si 1.942 0.009 22.767", "Si 3.867 3.857 24.124", "Si 3.867 5.780 25.487", "Si 5.792 1.936 26.850", "Si 5.792 3.859 28.217", "Si 0.018 0.005 29.560", "Si 3.868 5.793 30.936", "Si 5.792 1.918 32.286", "Si 5.792 3.852 33.621", "Si 0.018 0.026 35.060", "Si 0.018 1.956 36.416", "Si 1.943 4.908 37.554", "Si 3.868 1.921 30.927", "Si 5.792 5.797 32.298", "Si 5.792 0.013 33.684", "Si 0.018 3.820 34.972", "Si 0.018 5.747 36.340", "Si 1.943 2.476 37.736", "Si 0.018 5.793 30.936", "Si 1.943 1.918 32.286", "Si 1.943 3.851 33.621", "Si 3.868 0.026 35.060", "Si 3.868 1.956 36.416", "Si 5.793 4.908 37.555", "Si 0.018 1.921 30.927", "Si 1.943 5.797 32.299", "Si 1.943 0.013 33.684", "Si 3.868 3.820 34.972", "Si 3.868 5.747 36.341", "Si 5.792 2.475 37.736", "Ti 0.018 6.099 39.031", "Ti 1.943 6.933 41.613", "Ti 1.943 2.291 40.561", "Si 0.018 0.567 40.462", "Si 1.943 4.845 40.227", "Si 1.943 0.226 38.945", "Si 0.018 3.559 39.370", "Ti 0.018 1.436 42.909", "Ti 1.943 5.262 44.535", "Ti 0.018 4.492 41.888", "Si 0.018 3.557 44.438", "Si 1.943 0.146 44.112", "Si 1.943 3.149 42.990", "Si 0.018 6.550 43.343", "Ti 3.868 6.099 39.031", "Ti 5.792 6.933 41.613", "Ti 5.793 2.291 40.560", "Si 3.868 0.567 40.462", "Si 5.793 4.845 40.227", "Si 5.792 0.225 38.945", "Si 3.868 3.559 39.371", "Ti 3.868 1.436 42.909", "Ti 5.793 5.262 44.535", "Ti 3.867 4.492 41.888", "Si 3.868 3.557 44.438", "Si 5.793 0.146 44.111", "Si 5.793 3.149 42.990", "Si 3.868 6.550 43.343", "Ti 1.943 2.208 45.552", "Ti 0.018 4.408 46.861", "Ti 0.018 7.451 45.845", "Si 1.943 6.110 46.969", "Si 0.018 1.820 47.286", "Ti 5.792 2.208 45.552", "Ti 3.868 4.408 46.861", "Ti 3.868 7.451 45.845", "Si 5.793 6.110 46.969", "Si 3.868 1.820 47.286", "Ti 1.943 5.149 49.510", "Ti 1.943 0.538 48.501", "Si 0.018 6.525 48.433", "Si 1.943 3.115 48.041", "Ti 0.018 7.388 50.852", "Ti 1.943 3.520 52.437", "Ti 0.018 2.761 49.760", "Si 0.018 1.816 52.369", "Si 1.943 6.098 52.033", "Si 1.943 1.393 50.919", "Si 0.018 4.810 51.255", "Ti 5.793 5.149 49.510", "Ti 5.793 0.538 48.501", "Si 3.868 6.525 48.433", "Si 5.793 3.115 48.040", "Ti 3.868 7.388 50.852", "Ti 5.793 3.520 52.437", "Ti 3.868 2.761 49.760", "Si 3.868 1.816 52.369", "Si 5.793 6.098 52.033", "Si 5.793 1.393 50.919", "Si 3.868 4.810 51.255"], "doped": ["Si 3.558 3.859 7.825", "Si 3.905 5.785 9.111", "Si 5.826 1.943 10.472", "Si 5.789 3.869 11.833", "Si 0.015 0.025 13.195", "Si 0.018 1.951 14.557", "Si 1.943 5.806 15.919", "Si 1.943 0.033 17.281", "Si 3.558 0.010 7.824", "Si 3.905 1.934 9.111", "Si 5.826 5.793 10.472", "Si 5.790 0.020 11.833", "Si 0.015 3.875 13.195", "Si 0.018 5.801 14.557", "Si 1.943 1.956 15.919", "Si 1.943 3.883 17.282", "Si 7.407 3.860 7.828", "Si 0.057 5.785 9.113", "Si 1.977 1.943 10.473", "Si 1.941 3.869 11.834", "Si 3.865 0.025 13.196", "Si 3.868 1.951 14.558", "Si 5.793 5.806 15.919", "Si 5.793 0.033 17.282", "Si 7.407 0.011 7.829", "Si 0.057 1.935 9.113", "Si 1.977 5.793 10.473", "Si 1.940 0.020 11.834", "Si 3.865 3.875 13.195", "Si 3.868 5.801 14.557", "Si 5.793 1.956 15.920", "Si 5.793 3.883 17.282", "H 2.086 3.859 7.617", "H 4.129 3.859 6.454", "H 2.086 0.010 7.611", "H 4.132 0.010 6.454", "H 0.270 3.860 6.453", "H 5.933 3.861 7.632", "H 5.932 0.012 7.637", "H 0.266 0.010 6.453", "Si 3.868 3.887 18.644", "Si 3.868 5.813 20.007", "Si 5.793 1.967 21.367", "Si 5.793 3.892 22.730", "Si 0.018 0.048 24.095", "Si 0.019 1.974 25.458", "Si 1.944 5.825 26.811", "Si 1.944 0.047 28.176", "Si 3.864 3.909 29.547", "Si 3.868 0.037 18.644", "Si 3.868 1.963 20.006", "Si 5.793 5.817 21.369", "Si 5.793 0.045 22.731", "Si 0.019 3.895 24.092", "Si 0.017 5.821 25.453", "Si 1.944 1.977 26.821", "Si 1.944 3.908 28.179", "Si 3.870 0.049 29.537", "Si 0.019 3.887 18.644", "Si 0.019 5.813 20.007", "Si 1.943 1.967 21.369", "Si 1.943 3.893 22.730", "Si 3.869 0.048 24.094", "Si 3.869 1.974 25.458", "Si 5.793 5.822 26.818", "Si 5.794 0.050 28.176", "Si 0.025 3.910 29.547", "Si 0.018 0.037 18.644", "Si 0.019 1.963 20.006", "Si 1.943 5.817 21.370", "Si 1.943 0.044 22.733", "Si 3.869 3.895 24.092", "Si 3.870 5.822 25.453", "Si 5.793 1.978 26.821", "Si 5.794 3.903 28.188", "Si 0.019 0.049 29.537", "Si 3.871 5.836 30.915", "Si 5.795 1.991 32.230", "Si 5.794 3.886 33.618", "Si -0.011 0.097 35.016", "Si 0.028 2.006 36.416", "Ga 1.944 5.735 37.477", "Si 3.861 1.975 30.892", "Si 5.794 5.838 32.286", "Si 5.794 0.098 33.615", "Si 0.032 3.871 34.967", "Si -0.118 5.819 36.286", "Si 1.943 2.205 37.838", "Si 0.018 5.836 30.915", "Si 1.945 1.963 32.269", "Si 1.944 3.901 33.601", "Si 3.899 0.097 35.016", "Si 3.859 2.007 36.417", "Si 5.791 4.911 37.591", "Si 0.030 1.975 30.892", "Si 1.944 5.845 32.277", "Si 1.944 0.057 33.672", "Si 3.856 3.872 34.966", "Si 4.004 5.820 36.285", "Si 5.793 2.484 37.752", "Ti -0.099 6.094 39.078", "Ti 1.943 6.937 41.588", "Ti 1.943 2.292 40.566", "Si 0.003 0.560 40.474", "Si 1.943 4.871 40.146", "Si 1.944 0.145 38.963", "Si 0.027 3.558 39.318", "Ti 0.001 1.426 42.910", "Ti 1.943 5.251 44.532", "Ti 0.089 4.476 41.881", "Si 0.015 3.551 44.434", "Si 1.944 0.137 44.099", "Si 1.944 3.112 43.007", "Si 0.023 6.541 43.338", "Ti 3.987 6.096 39.078", "Ti 5.793 6.934 41.624", "Ti 5.794 2.289 40.549", "Si 3.883 0.562 40.475", "Si 5.793 4.797 40.308", "Si 5.793 0.238 38.953", "Si 3.862 3.559 39.320", "Ti 3.887 1.426 42.911", "Ti 5.793 5.258 44.533", "Ti 3.798 4.476 41.881", "Si 3.872 3.552 44.433", "Si 5.793 0.134 44.118", "Si 5.793 3.167 42.961", "Si 3.864 6.541 43.339", "Ti 1.944 2.201 45.552", "Ti 0.018 4.404 46.857", "Ti 0.023 7.446 45.843", "Si 1.943 6.104 46.968", "Si 0.018 1.816 47.283", "Ti 5.793 2.204 45.544", "Ti 3.869 4.404 46.857", "Ti 3.864 7.445 45.843", "Si 5.793 6.107 46.967", "Si 3.868 1.816 47.284", "Ti 1.943 5.146 49.512", "Ti 1.943 0.535 48.499", "Si 0.018 6.522 48.432", "Si 1.943 3.113 48.039", "Ti 0.018 7.388 50.852", "Ti 1.943 3.520 52.437", "Ti 0.019 2.760 49.758", "Si 0.018 1.816 52.369", "Si 1.943 6.098 52.034", "Si 1.943 1.393 50.920", "Si 0.018 4.810 51.255", "Ti 5.793 5.145 49.508", "Ti 5.793 0.535 48.499", "Si 3.868 6.522 48.432", "Si 5.793 3.112 48.037", "Ti 3.868 7.388 50.852", "Ti 5.793 3.520 52.437", "Ti 3.867 2.760 49.758", "Si 3.868 1.816 52.369", "Si 5.793 6.098 52.034", "Si 5.793 1.393 50.920", "Si 3.868 4.810 51.255"]}, "notes_on_the_results": {"warnings": ["In r²SCAN a site in the first atomic layer of Si is only 0.06 eV over the interface's lowest and gives a shift of +0.09 eV, so the shift hangs on which is taken.", "On some of the other sites r²SCAN's Fermi level reaches a band edge, which limits their shifts."]}, "run_times": ["r²SCAN relaxation in our DFT code, 29 runs (160 to 320 atoms): 183 to 602 s each on 16 vCPUs (AMD EPYC).", "search of the dopant's sites with the learned potential PET-MAD (160 atoms): 834 s on 16 vCPUs (AMD EPYC).", "r²SCAN single point in our DFT code, 30 runs (160 to 320 atoms): 110 to 631 s each on 16 vCPUs (AMD EPYC).", "HSE06 single point in our DFT code, 12 runs (160 atoms): 260 to 552 s each on 32 vCPUs (AMD EPYC).", "r²SCAN band edges of a bulk crystal in our DFT code, 2 runs (2 atoms): 5 s each on 16 vCPUs (AMD EPYC).", "HSE06 band edges of a bulk crystal in our DFT code (2 atoms): 7 s on 16 vCPUs (AMD EPYC)."]}